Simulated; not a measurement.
{"formula": "Sr2CuO2Br2", "space_group": "I4/mmm", "property": "the electronic and static permittivities, Born charges and optical vibrations at Γ", "method": {"name": "the dielectric response, starting from the crystal as relaxed in HSEsol", "program": "our DFT code", "run_in": "HSEsol", "as_run": ["Our DFT code calculated the response to a field and the vibrations at Γ by perturbation theory in HSEsol, for the relaxed crystal, in its magnetic order and averaged over that order's domains. The force constants come from a coarser k-mesh than usual, on which soft polar vibrations come out too soft."], "by_quantity": ["birefringence: HSEsol, of the electrons alone, at long wavelengths; in size", "refractive index: HSEsol, of the electrons alone, at long wavelengths"], "in_general": "Perturbation theory gives the electronic permittivity and, except in most magnets, the Born charges. Where it can't take the ground state's functional, another stands in. Harmonic vibrations give the ions' part. Against measurements, r²SCAN's electronic permittivity was typically 5% off (HSE06's 2%), at worst 31% high or 66% low, and the top frequency 3%. Across 120 crystals, r²SCAN's static permittivity was typically 4% off below 20, and 21% above. Our DFT code gives the electrons' response and force constants. A repeat uses VASP. Our own scripts take slopes where runs give only forces or Berry phases, impose symmetry and sum rules, find the modes, and apply Gonze and Lee's formulas."}, "notes": ["Our DFT code calculated the response to a field and the vibrations at Γ by perturbation theory in HSEsol, for the relaxed crystal, in its magnetic order and averaged over that order's domains. The force constants come from a coarser k-mesh than usual, on which soft polar vibrations come out too soft."], "structure": {"cell": {"a": 3.938, "c": 17.615}, "sites": [["Sr", "4e", 0, 0, 0.4066], ["Cu", "2a", 0, 0, 0], ["O", "4c", 0, 0.5, 0], ["Br", "4e", 0, 0, 0.1734]], "relaxed_in": "HSEsol", "starting_structure": "a calculated one from the Materials Project"}, "values": {"electronic_permittivity": 3.96, "static_permittivity": 8.4, "refractive_index": 1.99, "birefringence": 0.142, "lowest_optical_vibration_at_Γ_in_cm⁻¹": 71, "highest_vibration_at_Γ_without_the_longitudinal_shift_in_cm⁻¹": 520, "highest_vibration_at_Γ_with_the_longitudinal_shift_in_cm⁻¹": 566}, "notes_on_the_results": {"notes": ["Electronic permittivity ε∞, with the ions held: 4.15 in the plane of a and b and 3.59 along c, with a mean of 3.96. Well below the gap and above the vibrations, the mean gives a refractive index of 1.990, and the birefringence is 0.142, with the lower index for a field along c.", "Born charges in e, as means over directions: Sr +2.42, Cu +2.05 (principal values +1.18, +2.48 and +2.48), O −2.23 (principal values −3.00, −1.99 and −1.71), Br −1.21.", "Static permittivity, with the ions free and the cell held: 8.80 in the plane of a and b and 7.49 along c, with a mean of 8.36. Of the 4.40 that the ions add to the mean, 1.10 comes from the vibration at 173 cm⁻¹ (kinetic energy 46% Sr, 41% Cu and 10% O), 0.96 from that at 348 cm⁻¹ (84% O and 16% Cu) and 0.81 from that at 109 cm⁻¹ (61% Br, 19% Cu and 18% Sr). The polar vibrations' mean frequency, weighted by what each adds and taken over inverse squares, is 157 cm⁻¹.", "Optical vibrations at Γ, without the longitudinal shift, in cm⁻¹: 71 (×2), 105, 109*, 109* (×2), 138 (×2), 148*, 173* (×2), 206, 256, 348* (×2), 385*, 520* (×2). Those marked * are infrared-active. The lowest one's kinetic energy is 67% Br and 33% Sr, and the highest one's 91% O. With the field that a long polar wave brings, the highest frequency in any direction is 566 cm⁻¹."]}, "run_times": {"this_calculation": ["Our DFT code, HSEsol DFPT Γ-point phonons with their ground state (14 atoms, 15 k-points, spin-polarised): 9.9 min on 32 vCPUs (AMD EPYC).", "Our DFT code, HSEsol single point (14 atoms, 36 k-points, spin-polarised): 92 s on 16 vCPUs (AMD EPYC).", "Our DFT code, HSEsol DFPT permittivity and Born charges with their ground state (14 atoms, 36 k-points, spin-polarised): 15 min on 32 vCPUs (AMD EPYC).", "Together these used 14 vCPU-hours."]}}